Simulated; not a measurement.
{"title": "A matched pair for the selective deposition of HfO₂: HfI₄, with hexyne as the inhibitor, on W(110) and on Si₃N₄", "precursor": "HfI₄ [hafnium tetraiodide]", "inhibitor": "hexyne [3-hexyne]", "co-reactant": "H₂O [water]", "series": ["Selective deposition: each precursor, after hexyne [3-hexyne], on two surfaces. The first is bare W(110), and the second is amorphous Si₃N₄ with 4.3 NH₂ and 4.3 NH per nm²", "Selective deposition: HfI₄ [hafnium tetraiodide], after each inhibitor, on two surfaces. The first is bare W(110), and the second is amorphous Si₃N₄ with 4.3 NH₂ and 4.3 NH per nm²"], "method": "Plane-wave PAW DFT, on periodic slabs. Learned potentials quenched any glass and proposed the poses and paths, and r²SCAN+rVV10 refined the lowest, so it gives the structures, bond lengths and charges. The other functionals' energies are single points on those structures, with hybrids only where the slab has a gap. A lower pose or path may exist, and only a few sorts of first reaction were searched. On a layer those were up to three sorts at what is left of the surface, and one attack on the inhibitor.", "known_errors": "Such calculations failed our test of whether they predict a measured selectivity. A kinetic rule, which we fixed beforehand, turned their energies into a call of growth on one surface, on the other, or with no selectivity. It was right for 22 of 50 published cases (44%), where always saying “no selectivity” is right for 25. Of the 25 selective cases it got 6 and had 3 backwards, and it called 9 of the other 25 selective. Where all the functionals agreed it was right for 19 of 38. On 24 further cases it got 11, as does that same guess. This tests the slabs, the energies and that rule together, and says nothing of any one energy's accuracy. The simpler comparisons of rates that are given here weren't tested themselves, and neither they nor the methods' agreement should be read as a forecast of whether or where a film grows. Each surface is one small, ideal patch, which is taken to stay as it is. A rate is that of the most reactive site that was found, however scarce, so a face with few such sites can seem as reactive as one with many. Steps, grain boundaries, dirt, later reactions, the precursor's decomposition in the gas and the growth of nuclei are left out, so a ratio of first steps' rates isn't a film's selectivity. This method's transition states missed our check against measurements: r²SCAN+rVV10 put 18 of 19, mostly of small molecules on silicon and metals, lower against the gas than experiments do, and was off by 0.38 eV on average (76% of their mean size, or 3.7 decades in a rate at 250 °C), and rev-vdW-DF2 by 0.30 eV (59%). A second check judged r²SCAN+rVV10's mean errors by pass marks that we fixed beforehand. Its measurements are mostly of small molecules, and its desorptions mostly of weakly bound ones, near 200 K. The 55 free-energy barriers to desorption from metals were 22% off, mostly too high, which passes, but is no better than guessing one value for all (rev-vdW-DF2 was 30% off, mostly too low, and misses). Without Au and Ag r²SCAN+rVV10's error is 32%, which would miss. The 31 on bare oxides and graphite were 18% off, which passes (rev-vdW-DF2 was 29% off, and misses). The 20 prefactors of desorption were 1.5 decades off, mostly too high, which only just passes, but is no better than guessing one value for all. The 16 free-energy barriers to a first reaction on metals were 26% off, mostly too low, which misses (rev-vdW-DF2 was 26% off, mostly too low, and misses). The 14 free-energy barriers to a layer's decomposition on metals were 51% off, mostly too high, which misses, and is no better than guessing one value for all (rev-vdW-DF2 was 50% off, and misses). The worst was four times too high, in a perfect layer that left its fragments no free site, and 3 more layers gave no value. The 10 chances that a precursor reacts at a collision were 4.2 decades off, too high in 8, which misses, and is no better than guessing one value for all (rev-vdW-DF2 was 4.0 decades off, too high in 8, and misses). About half of those references are our estimates from the dose that saturates a face, whereas the calculation is for its best site. The 12 chances that H₂ or CH₄ reacts at a collision with a metal were 1.6 decades off, too high in 12, which passes (rev-vdW-DF2 was 1.0 decades off, too high in 10, and passes). The 43 full layers' densities were 27% off, which misses. On metals the outcome was right for 42 of 43 molecules that react on heating, and 18 of 27 that leave whole, which misses. Another 5 of its slowest cases hadn't ended. No rate was checked for a precursor of Mo, Ru or Hf, on a native oxide, or for any precursor on a layer. The Si₃N₄ slab isn't in its lowest form. The values here count from the slab as it was prepared, unless they say otherwise.", "definitions": "Energies are electronic ones, in eV, with no zero-point term. A binding energy, a top and a reaction energy count from the surface and the molecule apart, and are negative where they lie lower. A reaction's top is its highest saddle, or what stands in for one, and its products may lie higher still. Its barrier is that top above the whole molecule's bound state, as it's given. No barrier was searched between that state and the gas or a path's start, so the desorption barrier is taken as the binding's size. A reaction's values are those of the site where its path was followed, and its product may lie lower at another. A table of the fastest reaction's rates takes each method's own fastest at each temperature. But on a layer each reaction's way in from the gas was followed too, and gives the top where it's the harder step. A layer's loss counts from the intact layer, with any co-reactant apart. It's that of one of the better-held molecules, so a weaker one may go sooner, and the last ones later. A method that has no value for it is given r²SCAN+rVV10's in the fates. Those and the uptakes are a freshly dosed layer's, before any co-reactant. A star marks what is bound to the surface, and ·H a molecule or ligand that has taken up a hydrogen.", "rates": {"about": "Rates are by transition-state theory, from each named method's energies on r²SCAN+rVV10's structures, with a value for each temperature. The spread is the range of the methods' logarithms. rev-vdW-DF2 and optB88-vdW are close kin, so their agreement shows little. Gases are ideal, with their translation, rigid rotation, symmetry number and spin. Calculated vibrations are r²SCAN+rVV10's harmonic ones, of the whole molecule and of the surface's light atoms that it engages. A small imaginary one counts as real, and any under 50 cm⁻¹ is raised to that. Vibrations from the clean face are r²SCAN+rVV10's harmonic ones for the same sort of state without the inhibitor, so they leave out any entropy that crowding takes. Estimated vibrations come from a rule of ours, which turns a gas's rigid motions into soft vibrations and is fitted to calculated ones, so their prefactors are only typical ones. On 919 calculated states, most of them outside that fit, it misses the free energy's thermal part by 12% on average (about 13-fold in a rate at 280 °C), and by far more with bulky ligands, so it's shifted to match a like calculated state where there is one. Every site is taken to cover 0.2 nm², to match the calculated one, to ignore its neighbours and to trap each molecule that strikes it while it's empty. Desorption follows from that by detailed balance. “At once” marks a constant over kT/h, about 10¹³ s⁻¹, where this theory fails and no spread is given. A reaction's rate is how fast an unreacted site is converted for good, if that were its only reaction. A product can fall back until its by-product leaves, or until a further step uses it up, which is assumed to take a second. Only the time that a site spends unreacted is counted, so a rate can exceed that step's. A layer's group that leaves as a molecule counts as lost only once it's in the gas. An H atom that splits off an arriving molecule on a metal is assumed not to return. The rate includes the wait for a molecule, so it can't exceed the collisions, and methods that all reach that limit may still differ on the barrier. Tunnelling, other conformers and a weakly bound molecule's free gliding are left out, so the spread isn't the whole error. These are single steps on an ideal face, and not rates of growth.", "celsius": [150, 250, 350], "pressures_Pa": {"precursor": 10, "inhibitor": 100, "co-reactant": 100}}, "surfaces": {"W(110)": {"is": "bare W(110)", "work_function_eV": {"r²SCAN+rVV10": 4.99}}, "Si₃N₄": {"is": "amorphous Si₃N₄ with 4.3 NH₂ and 4.3 NH per nm²", "note": "This is one patch of 1.2 nm² of one glass, whose sites differ from each other and from other patches'. Its top has tetrahedra that share an edge, which may be unusually reactive.", "slab's_band_edges_from_the_vacuum_eV": {"r²SCAN+rVV10": {"highest_filled": -4.53, "lowest_empty": -0.76}, "HSE06-D3(BJ)": {"highest_filled": -5.15, "lowest_empty": -0.75}}}}, "precursor_on_the_clean_surfaces": {"W(110)": {"cell": "1.13 nm², 64 atoms before the gas, 3×3 k-points and 510 eV", "whole_molecule": {"held_by": "4 bonds between its Hf and the face's W and 8 bonds between its I and the face's W", "shortest_distances_Å": {"its Hf to the face's W": 2.75, "its I to the face's W": 2.88}, "its_most_stretched_bond": "Hf–I, by 20%", "bader_charge_of_the_bound_molecule_e": -0.61, "binding_energy_eV": {"r²SCAN+rVV10": -5.53, "rev-vdW-DF2": -4.93, "optB88-vdW": -4.64, "spread": "0.89 eV (16%)"}, "vibrations": "calculated", "desorption": {"log10_prefactor_per_second_at_250_C": 18.0, "log10_rate_constant_per_second": {"r²SCAN+rVV10": [-46.6, -34.3, -25.9], "rev-vdW-DF2": [-39.4, -28.4, -21.0], "optB88-vdW": [-36.0, -25.7, -18.7], "spread": [10.6, 8.6, 7.2]}}}, "fastest_reaction_by_r²SCAN+rVV10_at_250_C": {"equation": "HfI₄ → HfI₃* + I*", "doubts": ["Some of these results are doubtful; see the notes after them."], "sort": "scission of its Hf–I bond", "lengths_at_its_top_Å": {"Hf–I, parting": 4.06}, "bader_charge_of_the_gas's_atoms_at_its_end_e": -0.66, "barrier_eV": {"r²SCAN+rVV10": 0.34, "rev-vdW-DF2": 0.22, "optB88-vdW": 0.17, "spread": "0.17 eV (50%)"}, "top_eV": {"r²SCAN+rVV10": -5.19, "rev-vdW-DF2": -4.7, "optB88-vdW": -4.47, "spread": "0.72 eV (14%)"}, "reaction_energy_eV": {"r²SCAN+rVV10": -5.5, "rev-vdW-DF2": -4.94, "optB88-vdW": -4.68, "spread": "0.82 eV (15%)"}, "vibrations": "calculated", "log10_prefactor_per_second_at_250_C": 12.3, "notes_on_the_results": {"doubts": ["By r²SCAN+rVV10 at 250 °C its product mostly falls back, so its rate rests on the assumed further step, and would be higher if that is quicker, as when its parts move apart on the metal or one of them desorbs."]}}, "log10_rate_of_the_fastest_reaction_per_site_per_second": {"r²SCAN+rVV10": [-0.4, -0.3, -0.3], "rev-vdW-DF2": [0.2, 0.1, 0.1], "optB88-vdW": [0.4, 0.3, 0.3], "spread": [0.8, 0.6, 0.6]}}, "Si₃N₄": {"cell": "1.16 nm², 105 atoms before the gas, 1×1 k-points and 510 eV", "doubts": ["Some of these results are doubtful; see the notes after them."], "whole_molecule": {"held_by": "1 bond between its Hf and the face's N and 3 hydrogen bonds between its I and the face's H", "shortest_distances_Å": {"its Hf to the face's N": 1.97, "its I to the face's H": 2.56}, "its_most_stretched_bond": "Hf–I, by 9%", "bader_charge_of_the_bound_molecule_e": -0.25, "binding_energy_eV": {"r²SCAN+rVV10": -2.29, "rev-vdW-DF2": -2.05, "optB88-vdW": -2.28, "HSE06-D3(BJ)": -2.91, "ωB97M-V": -2.55, "spread": "0.86 eV (38%)"}, "vibrations": "calculated", "desorption": {"log10_prefactor_per_second_at_250_C": 18.4, "log10_rate_constant_per_second": {"rev-vdW-DF2": [-4.4, 0.0, 2.9], "optB88-vdW": [-7.1, -2.2, 1.1], "HSE06-D3(BJ)": [-14.6, -8.3, -4.0], "ωB97M-V": [-10.3, -4.8, -1.1]}}}, "fastest_reaction_by_r²SCAN+rVV10_at_250_C": {"equation": "N–H* + HfI₄ → N–HfI₃* + HI", "sort": "exchange of its I with the face's N–H", "lengths_at_its_top_Å": {"N–H, parting": 1.02, "Hf–I, parting": 3.71, "Hf–N, forming": 2.33}, "barrier_eV": {"r²SCAN+rVV10": 0.95, "rev-vdW-DF2": 0.94, "optB88-vdW": 0.95, "HSE06-D3(BJ)": 1.09, "ωB97M-V": 1.02, "spread": "0.15 eV (16%)"}, "top_eV": {"r²SCAN+rVV10": -1.35, "rev-vdW-DF2": -1.11, "optB88-vdW": -1.32, "HSE06-D3(BJ)": -1.82, "ωB97M-V": -1.53, "spread": "0.71 eV (53%)"}, "reaction_energy_with_the_by_product_in_the_gas_eV": {"r²SCAN+rVV10": -1.03, "rev-vdW-DF2": -0.84, "optB88-vdW": -0.98, "HSE06-D3(BJ)": -1.37, "ωB97M-V": -1.33, "spread": "0.53 eV (51%)"}, "desorption_barrier_of_the_by_product_eV": {"r²SCAN+rVV10": 1.01, "rev-vdW-DF2": 0.91, "optB88-vdW": 0.98, "HSE06-D3(BJ)": 1.17, "ωB97M-V": 0.97, "spread": "0.26 eV (26%)"}, "vibrations": "calculated", "log10_prefactor_per_second_at_250_C": 11.8, "notes_on_the_results": {"doubts": ["Bonds other than its own changed too, and the energies include that.", "At its path's end the HI has given its proton to another atom, so its desorption energy includes its forming again."]}}, "log10_rate_of_the_fastest_reaction_per_site_per_second": {"r²SCAN+rVV10": [0.8, 2.8, 3.8], "rev-vdW-DF2": [0.8, 2.8, 3.7], "optB88-vdW": [0.7, 2.8, 3.7], "HSE06-D3(BJ)": [-1.1, 1.4, 3.0], "ωB97M-V": [-0.1, 2.1, 3.5], "spread": [1.9, 1.4, 0.8]}, "other_reactions": [{"equation": "HfI₄ → HfI₃* + I*", "doubts": ["Some of these results are doubtful; see the notes after them."], "r²SCAN+rVV10": {"top_eV": -0.5, "reaction_energy_eV": -2.17}, "notes_on_the_results": {"doubts": ["Its saddle is very loose, or another motion's."]}}], "notes_on_the_results": {"doubts": ["One of the face's protons moved to, or well towards, another atom under the bound molecule. The binding includes that, and no barrier to it was searched for."]}}}, "inhibitor_on_the_clean_surfaces": {"W(110)": {"cell": "1.13 nm², 64 atoms before the gas, 3×3 k-points and 510 eV", "whole_molecule": {"held_by": "6 bonds between its C and the face's W", "shortest_distances_Å": {"its C to the face's W": 2.14}, "its_most_stretched_bond": "C–C, by 18%", "bader_charge_of_the_bound_molecule_e": -1.23, "binding_energy_eV": {"r²SCAN+rVV10": -5.03, "rev-vdW-DF2": -4.49, "optB88-vdW": -4.3, "spread": "0.73 eV (15%)"}, "vibrations": "calculated", "desorption": {"log10_prefactor_per_second_at_250_C": 19.1, "log10_rate_constant_per_second": {"r²SCAN+rVV10": [-40.7, -29.2, -21.5], "rev-vdW-DF2": [-34.2, -24.0, -17.1], "optB88-vdW": [-31.9, -22.2, -15.6], "spread": [8.8, 7.0, 5.9]}}}, "fastest_reaction_by_r²SCAN+rVV10_at_250_C": {"equation": "hexyne → C₆H₉* + H*, by C–H scission", "doubts": ["Some of these results are doubtful; see the notes after them."], "sort": "scission of one of its C–H bonds", "lengths_at_its_top_Å": {"C–H, parting": 1.64}, "bader_charge_of_the_gas's_atoms_at_its_end_e": -1.89, "barrier_eV": {"r²SCAN+rVV10": 0.53, "rev-vdW-DF2": 0.49, "optB88-vdW": 0.55, "spread": "0.06 eV (11%)"}, "top_eV": {"r²SCAN+rVV10": -4.5, "rev-vdW-DF2": -3.99, "optB88-vdW": -3.75, "spread": "0.75 eV (17%)"}, "reaction_energy_eV": {"r²SCAN+rVV10": -5.15, "rev-vdW-DF2": -4.57, "optB88-vdW": -4.35, "spread": "0.80 eV (16%)"}, "vibrations": "calculated", "log10_prefactor_per_second_at_250_C": 13.4, "notes_on_the_results": {"doubts": ["By r²SCAN+rVV10 at 250 °C its H could return within a second, so its rate holds only if that H is carried off.", "Its reaction energy is that of a lower form of the product, to which no way was calculated."]}}, "log10_rate_of_the_fastest_reaction_per_site_per_second": {"r²SCAN+rVV10": [5.5, 5.4, 5.4], "rev-vdW-DF2": [5.5, 5.4, 5.4], "optB88-vdW": [5.5, 5.4, 5.4], "spread": [0.0, 0.0, 0.0]}}, "Si₃N₄": {"cell": "1.16 nm², 105 atoms before the gas, 1×1 k-points and 510 eV", "whole_molecule": {"held_by": "no bond or hydrogen bond, going by distances", "shortest_distances_Å": {"its C to the face's H": 2.4}, "bader_charge_of_the_bound_molecule_e": 0.0, "binding_energy_eV": {"r²SCAN+rVV10": -0.74, "rev-vdW-DF2": -0.69, "optB88-vdW": -0.89, "HSE06-D3(BJ)": -0.83, "ωB97M-V": -0.82, "spread": "0.20 eV (27%)"}, "vibrations": "calculated", "desorption": {"log10_prefactor_per_second_at_250_C": 16.9, "log10_rate_constant_per_second": {"r²SCAN+rVV10": [9.3, 10.7, 11.7], "rev-vdW-DF2": [9.9, 11.2, 12.1], "optB88-vdW": [7.5, 9.3, 10.5], "HSE06-D3(BJ)": [8.3, 9.9, 11.0], "ωB97M-V": [8.4, 10.0, 11.1], "spread": [2.4, 1.9, 1.6]}}}, "fastest_reaction_by_r²SCAN+rVV10_at_250_C": {"equation": "N–H* + hexyne → N–(hexyne·H)*", "doubts": ["Some of these results are doubtful; see the notes after them."], "sort": "addition of the face's N–H across its C≡C bond", "lengths_at_its_top_Å": {"N–H, parting": 1.05, "H–C, forming": 1.93, "C–N, forming": 1.87}, "bader_charge_of_the_gas's_atoms_at_its_end_e": 0.39, "barrier_eV": {"r²SCAN+rVV10": 1.89, "rev-vdW-DF2": 1.79, "optB88-vdW": 1.88, "HSE06-D3(BJ)": 1.98, "ωB97M-V": 2.16, "spread": "0.37 eV (20%)"}, "top_eV": {"r²SCAN+rVV10": 1.15, "rev-vdW-DF2": 1.1, "optB88-vdW": 0.99, "HSE06-D3(BJ)": 1.15, "ωB97M-V": 1.34, "spread": "0.35 eV (30%)"}, "reaction_energy_eV": {"r²SCAN+rVV10": -1.73, "rev-vdW-DF2": -1.67, "optB88-vdW": -1.76, "HSE06-D3(BJ)": -1.84, "ωB97M-V": -1.67, "spread": "0.17 eV (10%)"}, "vibrations": "calculated", "log10_prefactor_per_second_at_250_C": 11.1, "notes_on_the_results": {"doubts": ["Its reaction energy is that of a lower form of the product, to which no way was calculated."]}}, "log10_rate_of_the_fastest_reaction_per_site_per_second": {"r²SCAN+rVV10": [-15.0, -12.3, -10.4], "rev-vdW-DF2": [-14.4, -11.8, -10.0], "optB88-vdW": [-13.1, -10.7, -9.0], "HSE06-D3(BJ)": [-15.0, -12.3, -10.4], "ωB97M-V": [-17.3, -14.0, -11.8], "spread": [4.2, 3.3, 2.8]}, "other_reactions": [{"equation": "hexyne → C₆H₁₀*, with new covalent bonds", "doubts": ["Some of these results are doubtful; see the notes after them."], "r²SCAN+rVV10": {"top_eV": 1.26, "reaction_energy_eV": -1.77}, "notes_on_the_results": {"doubts": ["Bonds changed as its surface was relaxed, so that may differ from its description.", "Its reaction energy is that of a lower form of the product, to which no way was calculated."]}}]}}, "inhibitor_layers": {"W(110)": {"form": "a layer of C₆H₉ from hexyne, held by C–W bonds (hexyne → C₆H₉* + ½ H₂)", "molecules_in_the_cell": 5, "molecules_per_nm2": 3.4, "height_Å": 4.8, "bonds_to_the_face": {"C–W": {"for_each_molecule": 7.0, "mean_Å": 2.26}}, "share_of_the_face_hidden_from_above": 0.96, "widest_opening_from_above_Å": 1.0, "widest_opening_with_one_missing_Å": 3.5, "energy_of_adding_the_first_eV": {"r²SCAN+rVV10": -4.07, "rev-vdW-DF2": -3.72, "optB88-vdW": -3.58, "spread": "0.49 eV (12%)"}, "loss_by_H₂O": {"equation": "C₆H₉* + H₂O → hexyne + OH*", "doubts": ["Some of these results are doubtful; see the notes after them."], "top_eV": {"rev-vdW-DF2": -0.11, "optB88-vdW": -0.09}, "note": "In r²SCAN+rVV10 its top is crossed far faster than this, and the rate is set by the escape of what leaves.", "reaction_energy_with_the_by_product_adsorbed_eV": {"rev-vdW-DF2": -1.01, "optB88-vdW": -1.09}, "reaction_energy_with_the_by_product_in_the_gas_eV": {"r²SCAN+rVV10": 2.38, "rev-vdW-DF2": 2.11, "optB88-vdW": 1.95, "spread": "0.43 eV (18%)"}, "vibrations": "calculated", "log10_rate_per_molecule_per_second": {"rev-vdW-DF2": [-16.5, -11.5, -8.2], "optB88-vdW": [-15.2, -10.1, -7.0]}, "notes_on_the_results": {"doubts": ["The layer is crowded, in that its weakest molecule gains 1.1 eV less than a lone one in r²SCAN+rVV10. Any one molecule's loss can relieve that, so a fast loss may only thin the layer."]}}}, "Si₃N₄": {"no_layer": "No layer was built, since by r²SCAN+rVV10 the whole molecule leaves within a second even at 100 °C, and no reaction that was found would leave a lasting product within an hour at 1 kPa and up to 400 °C."}}, "precursor_on_a_full_layer": {"W(110)": {"cell": "1.48 nm², with 159 atoms in the slab and its layer, 2×2 k-points and a cutoff of 510 eV", "whole_molecule": {"held_by": "no bond or hydrogen bond, going by distances", "shortest_distances_Å": {"its I to an inhibitor's H": 3.15}, "height_of_its_Hf_above_the_undisturbed_layer's_highest_heavy_atom_Å": 3.2, "bader_charge_of_the_bound_molecule_e": 0.03, "binding_energy_eV": {"r²SCAN+rVV10": -0.6, "rev-vdW-DF2": -0.52, "optB88-vdW": -0.73, "spread": "0.21 eV (35%)"}, "vibrations": "estimated", "desorption": {"log10_rate_constant_per_second": {"r²SCAN+rVV10": [11.9, "at once", "at once"], "rev-vdW-DF2": [12.9, "at once", "at once"], "optB88-vdW": [10.4, 11.8, 12.8], "spread": [2.5, null, null]}}}, "reactions": "No attack on the inhibitor was searched, since none of the usual sorts suits it and this precursor. The products of scission of its Hf–I bond didn't keep their bonds as DFT relaxed them."}}, "precursor_on_a_layer_with_one_molecule_missing": {"W(110)": {"cell": "1.48 nm², with 144 atoms in the slab and its layer, 2×2 k-points and a cutoff of 510 eV", "not_searched": ["No further reaction was searched, since in the learned potential the precursor reacts freely with the face itself."], "whole_molecule": {"held_by": "bonding of its I to the face's W", "shortest_distances_Å": {"its I to the face's W": 3.07}, "height_of_its_Hf_above_the_undisturbed_layer's_highest_heavy_atom_Å": 1.3, "bader_charge_of_the_bound_molecule_e": -0.1, "binding_energy_eV": {"r²SCAN+rVV10": -0.88, "rev-vdW-DF2": -0.74, "optB88-vdW": -0.96, "spread": "0.22 eV (25%)"}, "vibrations": "estimated", "desorption": {"log10_prefactor_per_second_at_250_C": 18.8, "log10_rate_constant_per_second": {"r²SCAN+rVV10": [9.1, 11.0, 12.2], "rev-vdW-DF2": [10.8, 12.3, "at once"], "optB88-vdW": [8.2, 10.2, 11.6], "spread": [2.6, 2.1, null]}}}, "fastest_reaction_by_r²SCAN+rVV10_at_250_C": {"equation": "HfI₄ → HfI₃* + I*", "doubts": ["Some of these results are doubtful; see the notes after them."], "sort": "scission of its Hf–I bond", "lengths_at_its_top_Å": {"Hf–I, parting": 4.28}, "barrier_eV": "Its top lies below the bound state that is given.", "top_eV": {"r²SCAN+rVV10": -2.41, "rev-vdW-DF2": -1.98, "optB88-vdW": -1.75, "spread": "0.66 eV (27%)"}, "reaction_energy_eV": {"r²SCAN+rVV10": -2.56, "rev-vdW-DF2": -2.15, "optB88-vdW": -1.94, "spread": "0.62 eV (24%)"}, "vibrations": "from the clean face and estimated", "notes_on_the_results": {"doubts": ["Its saddle wasn't followed down to the reactants and the products."]}}, "log10_rate_of_the_fastest_reaction_per_site_per_second": {"r²SCAN+rVV10": [4.0, 3.9, 3.9], "rev-vdW-DF2": [4.0, 3.9, 2.4], "optB88-vdW": [4.0, 3.4, 0.7], "spread": [0.0, 0.5, 3.2]}}}, "comparison": {"about": "These are calculated steps on ideal slabs, and no forecast of whether or where a film grows, even where the methods agree. A rule that we built on such steps called 22 of 50 published cases of selective deposition rightly (44%), where always saying “no selectivity” gets 25. What follows comes from the same states as the rates above. The precursor's uptake is how often an empty site gains it for at least a second. Where the bound molecule stays that long, every collision is assumed to count, less any that a calculated saddle before that state turns back. Otherwise it's the collisions times the chance of its likeliest reaction that leaves its central atom there. It has a range where a product can fall back or carry that atom off, or where the whole molecule, if it ignored its neighbours, would fill most sites but leaves within a second, as the further step that uses that state up takes a second or no time. Where r²SCAN+rVV10 has a by-product leave within that second, its calculated exit is the further step, and gives no range. By our own criterion the inhibitor stays where a lone molecule takes the layer's form within 100 s at 100 Pa, and then can't return to the gas within a second. A form that loses an H to a metal, or an acidic one to a bare metallic nitride's N or a metal's adsorbed O (whose hop to the metal is assumed), stays instead unless it's over 0.2 eV uphill in free energy, with that H adsorbed or gone as H₂ at 0.1 Pa, and always where we lack the H's energy. The layer is then taken to be complete, unless heat removes one of its molecules, or takes one over the top of a scission on a metal (other than a β hydrogen's), within a second, which may only thin it, and the precursor then has no rate. Nor has it where a form that wouldn't last crosses such a top, or loses one of two fragments other than H, sooner than it returns to the gas. Otherwise, where no form stays the surface is taken to be clean, though a few molecules may still break there, and where only another form does, whose layer wasn't calculated, the precursor has no rate. A layer is full by our own cut-off on what a further molecule gains, and a missing molecule's site is as it was before the inhibitor came. Further bonds, cross-links and reactions of a molecule's leftover ligands are left out, and only a few sorts of loss were searched. A form that has given off a by-product is assumed not to return, though on a hydroxylated oxide it might, by taking a neighbouring OH's proton.", "the_inhibitor's_fate": {"W(110)": {"note": "These leave out its decomposition, which has no calculated rate.", "r²SCAN+rVV10": ["stays unless it decomposes", "stays unless it decomposes", "stays unless it decomposes"], "rev-vdW-DF2": ["stays unless it decomposes", "stays unless it decomposes", "stays unless it decomposes"], "optB88-vdW": ["stays unless it decomposes", "stays unless it decomposes", "stays unless it decomposes"]}, "Si₃N₄": {"r²SCAN+rVV10": ["reacts too slowly to stay", "reacts too slowly to stay", "reacts too slowly to stay"], "rev-vdW-DF2": ["reacts too slowly to stay", "reacts too slowly to stay", "reacts too slowly to stay"], "optB88-vdW": ["reacts too slowly to stay", "reacts too slowly to stay", "reacts too slowly to stay"], "HSE06-D3(BJ)": ["reacts too slowly to stay", "reacts too slowly to stay", "reacts too slowly to stay"], "ωB97M-V": ["reacts too slowly to stay", "reacts too slowly to stay", "reacts too slowly to stay"]}}, "log10_of_the_precursor's_uptake_on_W(110)_over_that_on_Si₃N₄": {"without the inhibitor": {"r²SCAN+rVV10": [0.0, 0.0, 0.0], "rev-vdW-DF2": [0.0, 0.0, 0.0], "optB88-vdW": [0.0, 0.0, 0.0], "spread": [0.0, 0.0, 0.0]}}, "at_250_C": {"the inhibitor": "By r²SCAN+rVV10, on W(110) the inhibitor stays unless it decomposes, and on Si₃N₄ it reacts too slowly to stay. On W(110) no rate is given for the layer's loss by heat.", "without the inhibitor": "By r²SCAN+rVV10, on W(110) the precursor binds by 5.5 eV and stays, and is assumed to be taken up at every collision, which is an upper limit, as any barrier on its way in is left out. On Si₃N₄ the precursor binds by 2.3 eV and stays, and is assumed to be taken up at every collision, which is an upper limit, as any barrier on its way in is left out. Its calculated uptake is within tenfold on the two by all 3 methods. It's over 1 s⁻¹ on both by all 3 methods."}}, "run_times": {"about": "Measured hours of all the calculations that this pair draws on, most of which other records share. A card is a GPU.", "programs": ["dft", "dft", "PET-MAD-S 1.6.0", "simple-dftd3 1.7"], "r²SCAN+rVV10": {"core_hours": 602.2}, "rev-vdW-DF2": {"core_hours": 85.34}, "optB88-vdW": {"core_hours": 70.56}, "HSE06-D3(BJ)": {"core_hours": 1.06, "card_hours": 0.1}, "ωB97M-V": {"core_hours": 1.79, "card_hours": 0.17}, "searches, and other runs": {"core_hours": 238.97, "card_hours": 0.14}}}